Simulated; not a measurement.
{"formula": "SrIrP", "space_group": "P2_13", "property": "surface energy and work function", "of": {"face": "(1 0 0)", "termination": "Ir, with Sr at 0.18 Å beneath it as cut"}, "method": {"name": "r²SCAN on a slab", "program": "dft", "known_error": "In our r²SCAN tests, work functions were 0.2 eV too low on average and up to 0.7 (37 faces of 16 crystals), and five elements' mean surface energies within 21% of measurement; compounds' are untested."}, "notes": ["The surface stress is rough: in our test on one face of a metal, it went from 0.8 to 1.9 N/m with the mesh and the thickness.", "The cut breaks 9.9 Sr–P (3.09 to 3.25 Å) and 5.0 Ir–P (2.28 Å) bonds per nm², for the two new faces together.", "The slab is bare and stoichiometric. A learned potential (PET-OMat) chose its cut and starting positions, from which r²SCAN relaxed it. A reconstruction may have been missed, and no other thickness was tried.", "The values leave out spin–orbit coupling."], "structure": {"cell": {"a": 6.341}, "sites": [["Sr", "4a", 0.1211, 0.1211, 0.1211], ["Ir", "4a", 0.4082, 0.4082, 0.4082], ["P", "4a", 0.84, 0.84, 0.84]], "relaxed_in": "r²SCAN", "starting_structure": "a calculated one from the Materials Project", "slab": {"atoms": 24, "thickness_A": 12.7, "surface_cell": {"a": 6.34, "b": 6.34, "gamma": 90.0}}}, "values": {"surface_energy_J_per_m2": 1.36, "work_function_eV": 3.17, "tensile_surface_stress_averaged_over_directions_N_per_m": 0.7, "outer_atoms_move_out_from_slab_middle_A": {"Ir": -0.13}}, "ground_state": {"method": "r²SCAN", "program": "dft", "energy_above_hull_meV_per_atom": 0, "magnetic_order": "none"}, "notes_on_the_results": {"notes": ["Another cut of this face gives 1.3 J/m²."]}, "run_times": {"this_property": ["The learned potential PET-OMat, first guess at the structure, which DFT may not use (12 atoms): 11 s on 4 vCPUs (Intel Xeon).", "The learned potential PET-OMat, screening and relaxations of candidate slabs, 3 runs (at most 112 atoms): from 36 s (1 face) to 2.4 min (9 faces) on 16 vCPUs, summing to 4.5 min.", "r²SCAN relaxation in a fixed cell, 7 runs (cell with vacuum): from 44 s (36 atoms, 25 k-points, 4 steps) to 4.8 min (72 atoms, 15 k-points, 6 steps) on 16 vCPUs (AMD EPYC), summing to 13 min.", "r²SCAN single point, 11 runs: from 24 s (12 atoms, 891 k-points) to 4.3 min (72 atoms, 28 k-points, cell with vacuum) on 16 vCPUs (AMD EPYC), summing to 18 min.", "Together these used 9.6 vCPU-hours.", "These runs were for 7 cuts of its faces together."]}}